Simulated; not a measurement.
{"formula": "Al6Ge5", "space_group": "R-3c", "property": "core-level binding energy in X-ray photoemission", "of": {"line": "Al 2p3/2"}, "method": {"name": "HSE06 without the valence electrons' spin–orbit coupling, with a core electron taken out of one atom in a supercell of 44 atoms, and the valence electrons relaxed (ΔSCF)", "program": "dft", "known_error": "In our tests without moments, this calculation in HSE06 missed 25 measured lines of B to Ti by 0.45 eV on average, mostly on the low side."}, "notes": ["The hole leaves the supercell charged. The DFT code adds 0.08 eV for its periodic images, with the electrons' permittivity of 26.1 to 29.7 that it gives in r²SCAN.", "Counted from the valence band's top, an energy tells as much of that top as of the atom's charge, and a spectrum that is counted from the Fermi level would lie higher.", "The energies are the calculation's own, with no measured line to set their scale. In the supercell, the DFT code's search for a lower state of the electrons was off. Satellites, vibrations and surfaces are left out."], "structure": {"cell": {"a": 11.455, "c": 11.666}, "sites": [["Al", "36f", 0.0763, 0.2389, 0.4091], ["Ge", "12c", 0, 0, 0.1436], ["Ge", "18e", 0.35, 0, 0.25]], "relaxed_in": "r²SCAN", "starting_structure": "a calculated one from the Materials Project"}, "values": {"binding_energy_from_the_valence_band_top_eV": 73.02, "counted_from": "the valence band's top"}, "ground_state": {"method": "r²SCAN", "program": "dft", "energy_above_hull_meV_per_atom": 47, "magnetic_order": "none"}, "notes_on_the_results": {"notes": ["The same calculation in plain r²SCAN gives 74.61 eV. Part of that difference is the core's own, and alike in all of the element's crystals.", "The remaining notes are on the crystal's structure and ground state.", "At its size, the gap in r²SCAN is typically 20 to 40% too narrow, by our tests, and can be under half the real one."]}, "run_times": {"this_property": ["HSE06 single point (22 atoms, 16 k-points): 2.4 min on 16 vCPUs (Intel Xeon).", "r²SCAN DFPT permittivity and Born charges with their ground state (22 atoms, 108 k-points, 384-point k-mesh for the field's response in a reduced basis): 8.0 min on 16 vCPUs (Intel Xeon).", "pydefect, image-charge correction: 1 s on 4 vCPUs (AMD EPYC).", "HSE06 ΔSCF core-level binding energy from a ground state and a spin-polarised core-hole run (44 atoms, 2×2×2 k-mesh): 17 min on 32 vCPUs (AMD EPYC).", "r²SCAN single point (22 atoms, 16 k-points): 5 s on 4 vCPUs (AMD EPYC).", "r²SCAN ΔSCF core-level binding energy from a ground state and a spin-polarised core-hole run (44 atoms, 2×2×2 k-mesh): 33 s on 16 vCPUs (AMD EPYC).", "Together these used 12 vCPU-hours."]}}